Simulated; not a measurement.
{"formula": "La6AgAu5", "space_group": "Immm", "property": "electric field gradients and quadrupole couplings", "method": {"name": "r²SCAN", "program": "dft", "known_error": "In our tests on 74 crystals, 83 quadrupole couplings of various elements lay typically 10% from the measured ones, and within 25% four times in five, though small ones can be far off."}, "notes": ["Spin–orbit coupling is left out, which can move the gradients at and beside Au. In our tests it moved some heavy elements' by next to nothing, and Bi's in Bi₂Se₃ by over half."], "caution": "Some of these results are doubtful; see the notes after them.", "structure": {"cell": {"a": 5.32, "b": 7.563, "c": 16.092}, "sites": [["La", "4g", 0, 0.2568, 0], ["La", "8l", 0, 0.2476, 0.3307], ["Ag", "2b", 0, 0.5, 0.5], ["Au", "2c", 0.5, 0.5, 0], ["Au", "4i", 0, 0, 0.1551], ["Au", "4j", 0.5, 0, 0.3312]], "relaxed_in": "r²SCAN", "starting_structure": "a calculated one from the Alexandria database"}, "values": {"sites": null}, "ground_state": {"method": "r²SCAN", "program": "dft", "energy_above_hull_meV_per_atom": 50, "magnetic_order": "none"}, "notes_on_the_results": {"notes": ["The gradients are for atoms at rest. Vzz is the tensor's principal value of largest size, in 10²¹ V/m², and η its asymmetry. C_Q is the size of eQVzz/h, for ¹⁹⁷Au, which has spin 3/2 and Q = +547 mb (Stone, IAEA, INDC(NDS)-0833, 2021). A site's number counts its element's sites in the structure's order. None is given as a value, since a gradient at Au didn't settle.", "At Au1, Vzz = +4.85 along a and η = 0.88, so ¹⁹⁷Au has C_Q = 64.1 MHz and its NQR line at 35.9 MHz. A coarser mesh of k-points changes it by 7%.", "At Au2, Vzz = ±3.31 and η = 0.97, so ¹⁹⁷Au has C_Q = 43.8 MHz and its NQR line at 25.1 MHz. A coarser mesh of k-points changes it by 12%.", "The gradient at Au3 didn't settle, since its Vzz of about +0.74 changes by 0.47 on a coarser mesh of k-points.", "By Löwdin's projections, Au1's d orbitals hold 9.59 electrons, and dxy + dx²−y² − (dxz + dyz)/2 − dz² is +0.01, with z along the axis of Vzz; Au2's d orbitals hold 9.59 electrons, and dxy + dx²−y² − (dxz + dyz)/2 − dz² is 0.00, with z along the axis of Vzz. These counts move charge from anions to cations, so they compare only between sites with like neighbours, and to about 0.03 electron. A positive imbalance makes Vzz more positive, but uneven p orbitals, which aren't counted, often outweigh it.", "Vzz at other sites: La1 −1.32, La2 +1.38, Ag −1.44.", "At another element's site that isn't called unsure, a coarser mesh of k-points may change the gradient by up to a quarter, or by 0.04 × 10²¹ V/m² where it is small."]}, "run_times": {"this_property": ["r²SCAN single point with electric field gradients, 2 runs (12 atoms, 800 eV cutoff): 44 s (320 k-points) and 80 s (576 k-points) on 16 vCPUs (AMD EPYC).", "r²SCAN single point (12 atoms, 320 k-points): 22 s on 16 vCPUs (AMD EPYC).", "Together these used 39 vCPU-minutes."]}}